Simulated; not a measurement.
{"material": "amorphous Si₅₉N₄₁ at 2.867 g/cm³", "nominal_atomic_percent": {"N": 41.0, "Si": 59.0}, "how_its_cells_were_made": "Learned potentials (NEPs) cooled 6 melts of about 100 atoms (starting temperature 3300 to 3700 K) at 5.8 to 26 K/ps, at the stated density. Of several coolings of each, the amorphous one of lowest energy was annealed by the learned potential PET-MAD. The amorphous ones were 5 from NEP89 and 1 from the NEP fitted to PBEsol. VASP, in r²SCAN+rVV10 without spin, then relaxed each glass's atoms at 0 K. Springs hindered gas molecules from forming while it was hot. The density is an input. So fast a quench leaves far more dangling bonds than a real film has, and the composition may really crystallise or unmix.", "cell": "Number 1 of 6. One cell's values scatter about the glass's.", "atoms_in_the_cell": {"N": 40, "Si": 58}, "structure": {"method": "A learned potential's quench, last relaxed in r²SCAN+rVV10 by our DFT code.", "cubic_cell_side_angstrom": 10.824, "positions_angstrom": {"N": [[8.46, 9.62, 3.96], [0.08, 8.1, 7.77], [4.18, 2.22, 2.37], [6.58, 9.75, 8.25], [0.09, 9.7, 2.68], [0.25, 7.18, 10.53], [4.58, 2.02, 5.2], [6.76, 1.94, 7.06], [8.77, 8.71, 9.49], [8.16, 1.37, 4.54], [8.98, 0.58, 1.96], [8.51, 8.76, 6.62], [8.79, 8.57, 1.27], [9.37, 0.35, 8.81], [5.87, 7.95, 6.08], [2.73, 1.82, 8.93], [6.33, 3.03, 3.14], [0.96, 3.85, 5.69], [4.39, 9.87, 10.05], [2.42, 9.14, 1.14], [1.24, 5.66, 8.15], [1.87, 1.37, 6.18], [0.11, 9.67, 5.47], [1.68, 0.9, 1.66], [9.11, 3.12, 2.71], [7.98, 3.77, 5.27], [9.59, 5.07, 7.15], [4.28, 0.34, 7.37], [6.39, 10.52, 5.68], [1.36, 10.45, 8.07], [2.52, 8.0, 9.13], [3.83, 4.5, 4.2], [7.09, 0.01, 10.63], [0.09, 9.92, 10.74], [7.85, 5.41, 3.07], [9.7, 7.36, 4.44], [6.16, 0.08, 3.0], [9.74, 2.12, 6.74], [0.01, 1.38, 4.23], [2.5, 8.54, 6.34]], "Si": [[3.6, 3.12, 0.94], [7.81, 1.26, 0.82], [2.02, 4.7, 9.43], [8.13, 2.9, 9.99], [9.23, 9.75, 2.42], [6.29, 2.94, 8.46], [4.29, 2.14, 9.69], [5.84, 1.54, 2.08], [2.75, 0.47, 3.04], [8.15, 2.24, 6.0], [1.01, 9.25, 6.87], [8.9, 4.9, 10.79], [5.63, 9.28, 2.64], [9.38, 1.58, 3.34], [8.13, 6.59, 4.31], [9.9, 8.5, 10.76], [0.41, 5.25, 6.6], [2.59, 0.77, 7.62], [4.8, 3.11, 3.83], [1.01, 7.2, 8.92], [7.09, 8.05, 1.2], [5.05, 6.56, 6.78], [9.44, 8.89, 5.16], [0.2, 0.06, 9.32], [4.58, 5.44, 9.37], [2.89, 1.73, 4.85], [6.05, 7.64, 4.33], [7.27, 5.77, 1.48], [1.14, 2.37, 9.52], [1.47, 6.11, 0.56], [8.81, 5.8, 8.58], [9.73, 2.05, 8.48], [5.46, 1.03, 6.3], [7.78, 3.78, 3.56], [0.89, 5.27, 2.76], [0.46, 6.65, 4.59], [2.53, 7.81, 4.7], [3.54, 8.07, 7.69], [3.28, 8.64, 10.56], [0.36, 2.19, 5.76], [10.27, 3.89, 1.68], [4.24, 6.13, 4.63], [6.85, 9.21, 6.66], [9.21, 7.98, 8.0], [5.32, 7.31, 10.57], [7.94, 10.22, 9.27], [4.85, 9.83, 8.38], [3.33, 9.05, 2.7], [5.32, 0.31, 0.04], [8.17, 5.19, 6.14], [6.58, 5.22, 7.96], [3.64, 6.78, 1.5], [1.05, 10.16, 1.3], [7.26, 10.81, 4.27], [0.74, 10.56, 4.08], [1.27, 2.45, 0.99], [5.09, 5.06, 0.87], [2.13, 3.91, 4.29]]}}, "density": {"method": "It's an input.", "g_per_cm3": 2.87}, "pressure": {"method": "The static pressure at that density, in r²SCAN+rVV10 by our DFT code.", "known_error": "It was within 1.5 GPa of VASP's in 19 films. It depends on the quench, and isn't a prediction of a deposited film's stress.", "gpa": 2.6}, "thermal_conductivity": {"method": "Calculated by the harmonic theory of Allen and Feldman, in r²SCAN+rVV10 without spin, by our plane-wave PAW DFT code. That relaxed the cell's atoms again at its volume, to 0.003 eV/Å, and found its force constants by perturbation theory, at 500 eV and the k-point (¼, ¼, ¼). They were interpolated to 4×4×4 wavevectors, with the long-ranged forces of the Born charges. A mode's diffusivity sums its couplings to the others by the heat flux, and we gave that sum's delta function a Gaussian's standard deviation of 1.5 meV, which is four spacings of the lower half of the modes. The modes have Bose–Einstein statistics, and the structure is frozen at every temperature. Anharmonicity, the long free paths of sound waves, any electrons' heat and a film's interfaces are left out.", "known_error": "It failed its check, and can read far too low. For 17 films of silicon nitride, silicon and carbon at room temperature, it gave a median 0.7 of the measured value, and 0.4 to 1.0 for eight in ten. It told them apart no better than one constant does. Hydrogenated silicon came out at a third of the measured value, and a bulk diamond-like carbon at under a tenth. Three carbon films read 0.8 to 1.5 at room temperature, and 0.4 to 0.9 at 100 K.", "cautions": ["Some of these results are doubtful; see the notes after them."], "at_300_k_w_per_m_k": 1.09, "along_x_y_and_z_at_300_k_w_per_m_k": [1.2, 0.894, 1.16], "by_temperature_w_per_m_k": {"100 K": 0.475, "150 K": 0.724, "200 K": 0.893, "250 K": 1.01, "300 K": 1.09, "400 K": 1.18, "500 K": 1.24, "600 K": 1.27}, "notes_on_the_results": {"cautions": ["In this cell, halving or doubling the Gaussian changes the value at 100 K by 13%."]}}, "dielectric_response": {"method": "Perturbation theory in r²SCAN+rVV10 by our DFT code, on a shifted 2×2×2 mesh, with the ions' part from the harmonic modes at Γ. One soft mode can dominate that part in a cell.", "known_error": "These weren't checked against measurements, and defect levels in a quenched cell's gap can inflate them. In 16 cells the electronic constant was a median 7% above that of a method in VASP, and the static one 11%.", "electronic_dielectric_constant": 11.4, "static_dielectric_constant": 22.2, "mean_born_charges_e": {"N": -3.18, "Si": 2.19}}, "run_times": ["r²SCAN+rVV10 relaxation, perturbation theory with a field and Allen–Feldman sums in our DFT code (98 atoms): 579 s on 16 vCPUs (AMD EPYC)."]}